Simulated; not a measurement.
{"material": "amorphous Al₀.₅Hf₀.₅O₁.₅N₀.₁₇ on GaP", "family": "amorphous insulators on silicon, germanium and other cubic channels", "design": {"channel": "GaP", "host": "Hf", "guest": "Al", "share": 0.5, "nitrogen": 0.1}, "what": "one periodic stack of amorphous Al₀.₅Hf₀.₅O₁.₅N₀.₁₇ and GaP(001), with two interfaces", "formula": "Al24Ga48Hf24N10O81P40", "method": "A stack is periodic, with two abrupt interfaces on GaP(001), and has no native oxide, interlayer, hydrogen or fixed charge. Both of the channel's faces end in Ga. The insulator has just enough extra anions to take the electrons of the faces' cut bonds. The insulator was melted and quenched between the faces by the learned potential PET-MAD, with every mass set to 25 u, under restraints that keep the channel whole, its back bonds free of anions, the anions apart and the film unpolarised. Then r²SCAN relaxed it for up to about eight steps at one k-point, with the channel's inner planes held, and lined up the two sides by the potentials at their atoms. The insulator's edges are medians over 6 cells of the glass alone, which PET-MAD quenched and r²SCAN relaxed. They are from PBE0 with 1/ε∞ of exact exchange, in one snapshot of PET-MAD's zero-point and 300 K vibrations. The channel's edges are HSE06's at r²SCAN's lattice, with the valence edge raised as spin–orbit coupling raises r²SCAN's. The code is our DFT code, but for the channel's lattice and spin–orbit shift and the glass's ε∞, which are VASP's.", "check_against_measurements": {"summary": "This method failed its check, against internal photoemission from one group on 12 channels and photoemission from seven groups on silicon. Between channels, a change in the insulator's conduction edge over the channel's valence edge was 0.68 eV off (root mean square), where 0.5 was allowed and predicting no change gives 0.70. A change of insulator was 0.69 eV off for electrons, against 0.64, and 0.87 for holes, against 0.92. Without silica, both were about twice as far off as predicting no change. Against internal photoemission, the conduction edges of insulators other than silica lay 0.5 eV too low on silicon, on average, and 0.5 eV too high on germanium. Barriers for holes were 0.7 eV too high on average, and Al₂O₃'s and HfO₂'s on silicon 0.9 to 2.3 eV too high. Nine of the alloy channels weren't compared, SiGe among them. The channel's gap, which the barrier for electrons subtracts, is unchecked, as are the density, the permittivity and the bonds.", "properties": {}}, "caveats": ["The potential feels no long-range field, and it sets where the ions near the interface end up, and so the interface's dipole. Melting eight pairs again in r²SCAN moved their mean barriers by up to 0.7 eV, and the standard errors leave that out.", "A stack has a gap if r²SCAN gives it over 0.3 eV at its one k-point. The others are averaged in, and the mean is unsound if they are the majority.", "By our own rule, a cell is partly crystallised if its cations' strongest Bragg peak is over half a perfect crystal's. Glassy ones have 0.15 to 0.4 of it, and some lie between.", "The hybrid's gaps of these glasses can miss those of real films by about 2 eV either way. Silica's is 9.9 eV against a measured 8.9 (Afanas'ev and Stesmans, 2000)."], "against_photoemission": "This very pair wasn't compared. In the check's Al₂O₃ on GaP, the insulator's conduction edge over the channel's valence edge is 0.21 eV below one group's measured value, and the barrier for holes is 1.27 eV above what follows from that group's gap of the insulator. Nitrogen moves the valence edge, and this design may miss by another amount.", "this_stack": {"electron_barrier_ev": 1.474, "hole_barrier_ev": 2.036, "r2scan_gap_at_one_k_point_ev": 2.268}, "mean_of_all_stacks": {"electron_barrier_ev": 1.646, "hole_barrier_ev": 1.864, "percent_with_a_gap": 100.0}, "partly_crystallised": false, "strongest_bragg_peak_of_the_cations": 0.201, "mean_atom_of_the_channel_faces": {"bonds_to_insulator_anions": 2.0, "bonds_to_insulator_cations": 0.188, "bonds_along_the_face": 0.0, "share_with_under_four_bonds": 0.062}, "largest_force_left_ev_angstrom": 0.262, "quench_ps": 13.8, "structure_from_learned_potential": {"lattice_angstrom": [[10.9, 0.0, 0.0], [0.0, 10.9, 0.0], [0.0, 0.0, 31.339]], "sites_fractional": [["Ga", 0.9867, 0.0089, 0.4498], ["Ga", 0.2975, 0.2988, 0.4372], ["Ga", 0.0024, 0.5133, 0.4246], ["Ga", 0.2309, 0.7182, 0.4322], ["Ga", 0.5206, 0.0142, 0.4401], ["Ga", 0.7428, 0.2337, 0.4344], ["Ga", 0.4924, 0.4996, 0.4343], ["Ga", 0.7205, 0.7269, 0.4391], ["P", 0.1324, 0.3761, 0.3883], ["P", 0.3762, 0.1262, 0.3979], ["P", 0.1115, 0.8743, 0.3986], ["P", 0.3745, 0.624, 0.3885], ["P", 0.6282, 0.3747, 0.3933], ["P", 0.887, 0.126, 0.3945], ["P", 0.6275, 0.8768, 0.3952], ["P", 0.8619, 0.6324, 0.3912], ["Ga", 0.0049, 0.2509, 0.3478], ["Ga", 0.2455, 0.9988, 0.3524], ["Ga", 0.9984, 0.755, 0.3487], ["Ga", 0.2501, 0.5019, 0.3454], ["Ga", 0.5001, 0.2474, 0.3497], ["Ga", 0.7554, 0.0009, 0.35], ["Ga", 0.5018, 0.7533, 0.3486], ["Ga", 0.7471, 0.4966, 0.3474], ["P", 0.125, 0.125, 0.3043], ["P", 0.375, 0.375, 0.3043], ["P", 0.125, 0.625, 0.3043], ["P", 0.375, 0.875, 0.3043], ["P", 0.625, 0.125, 0.3043], ["P", 0.875, 0.375, 0.3043], ["P", 0.625, 0.625, 0.3043], ["P", 0.875, 0.875, 0.3043], ["Ga", 0.0, 0.0, 0.2609], ["Ga", 0.25, 0.25, 0.2609], ["Ga", 0.0, 0.5, 0.2609], ["Ga", 0.25, 0.75, 0.2609], ["Ga", 0.5, 0.0, 0.2609], ["Ga", 0.75, 0.25, 0.2609], ["Ga", 0.5, 0.5, 0.2609], ["Ga", 0.75, 0.75, 0.2609], ["P", 0.125, 0.375, 0.2174], ["P", 0.375, 0.125, 0.2174], ["P", 0.125, 0.875, 0.2174], ["P", 0.375, 0.625, 0.2174], ["P", 0.625, 0.375, 0.2174], ["P", 0.875, 0.125, 0.2174], ["P", 0.625, 0.875, 0.2174], ["P", 0.875, 0.625, 0.2174], ["Ga", 0.0, 0.25, 0.1739], ["Ga", 0.25, 0.0, 0.1739], ["Ga", 0.0, 0.75, 0.1739], ["Ga", 0.25, 0.5, 0.1739], ["Ga", 0.5, 0.25, 0.1739], ["Ga", 0.75, 0.0, 0.1739], ["Ga", 0.5, 0.75, 0.1739], ["Ga", 0.75, 0.5, 0.1739], ["P", 0.125, 0.125, 0.1304], ["P", 0.375, 0.375, 0.1304], ["P", 0.125, 0.625, 0.1304], ["P", 0.375, 0.875, 0.1304], ["P", 0.625, 0.125, 0.1304], ["P", 0.875, 0.375, 0.1304], ["P", 0.625, 0.625, 0.1304], ["P", 0.875, 0.875, 0.1304], ["Ga", 0.0034, 0.995, 0.086], ["Ga", 0.2527, 0.2474, 0.0853], ["Ga", 0.9968, 0.5006, 0.0865], ["Ga", 0.2472, 0.75, 0.0849], ["Ga", 0.5041, 0.9968, 0.0877], ["Ga", 0.7492, 0.2514, 0.0896], ["Ga", 0.4961, 0.5018, 0.0853], ["Ga", 0.7494, 0.7504, 0.0855], ["P", 0.1088, 0.366, 0.0419], ["P", 0.3908, 0.1292, 0.0428], ["P", 0.1206, 0.8715, 0.0373], ["P", 0.3663, 0.6226, 0.0398], ["P", 0.627, 0.3712, 0.0449], ["P", 0.8684, 0.121, 0.0473], ["P", 0.6108, 0.8594, 0.0432], ["P", 0.8756, 0.6217, 0.0387], ["Ga", 0.9637, 0.2556, 0.9989], ["Ga", 0.2785, 0.986, 0.0032], ["Ga", 0.0033, 0.7324, 0.9897], ["Ga", 0.2137, 0.509, 0.0008], ["Ga", 0.5483, 0.2293, 0.9949], ["Ga", 0.7143, 0.016, 0.0114], ["Ga", 0.4478, 0.7514, 0.9829], ["Ga", 0.7554, 0.4791, 0.9988], ["Hf", 0.2191, 0.5875, 0.9072], ["O", 0.9568, 0.9194, 0.5965], ["O", 0.1972, 0.7531, 0.8894], ["O", 0.1242, 0.0444, 0.4887], ["O", 0.6599, 0.4579, 0.5122], ["Hf", 0.123, 0.4555, 0.5029], ["O", 0.542, 0.3609, 0.8693], ["O", 0.2958, 0.2882, 0.7308], ["Al", 0.4308, 0.2345, 0.709], ["O", 0.1237, 0.6256, 0.9682], ["Al", 0.6041, 0.6422, 0.7732], ["O", 0.7989, 0.0258, 0.8893], ["Al", 0.7291, 0.7185, 0.9363], ["O", 0.4078, 0.97, 0.7778], ["O", 0.2611, 0.5062, 0.6703], ["O", 0.3742, 0.1797, 0.8263], ["O", 0.2236, 0.8066, 0.8113], ["O", 0.1299, 0.0241, 0.8292], ["O", 0.1679, 0.975, 0.6663], ["N", 0.4032, 0.3982, 0.4712], ["Al", 0.1661, 0.8913, 0.5045], ["Hf", 0.5137, 0.4952, 0.9238], ["Al", 0.491, 0.4911, 0.8388], ["Hf", 0.8041, 0.1948, 0.9263], ["O", 0.7633, 0.7161, 0.4995], ["O", 0.9369, 0.6706, 0.5786], ["O", 0.8812, 0.7831, 0.9476], ["O", 0.5041, 0.9488, 0.4943], ["O", 0.3464, 0.0649, 0.6121], ["O", 0.2727, 0.3222, 0.6289], ["O", 0.4853, 0.72, 0.8002], ["N", 0.6464, 0.1002, 0.964], ["O", 0.1689, 0.7404, 0.6189], ["N", 0.4744, 0.3385, 0.9564], ["N", 0.3975, 0.8414, 0.6743], ["Hf", 0.4175, 0.8354, 0.5298], ["N", 0.3839, 0.9054, 0.9653], ["O", 0.5494, 0.4844, 0.7869], ["Al", 0.1194, 0.7866, 0.7659], ["O", 0.8093, 0.3688, 0.7353], ["Hf", 0.7855, 0.9958, 0.6213], ["O", 0.8581, 0.0861, 0.6699], ["O", 0.2472, 0.8979, 0.5528], ["O", 0.5368, 0.224, 0.7531], ["O", 0.4404, 0.6076, 0.6384], ["O", 0.6072, 0.2074, 0.5492], ["Al", 0.4867, 0.1099, 0.7896], ["O", 0.597, 0.8009, 0.9502], ["N", 0.5204, 0.3493, 0.6772], ["O", 0.8088, 0.2538, 0.4905], ["O", 0.8349, 0.1416, 0.5754], ["Hf", 0.9913, 0.4179, 0.8352], ["O", 0.3189, 0.2292, 0.5408], ["O", 0.5782, 0.5996, 0.8694], ["O", 0.7349, 0.9329, 0.5581], ["O", 0.1374, 0.5864, 0.4537], ["O", 0.7429, 0.7809, 0.884], ["Hf", 0.2826, 0.9442, 0.7137], ["O", 0.656, 0.5813, 0.7251], ["O", 0.7045, 0.6183, 0.6051], ["O", 0.0198, 0.1803, 0.743], ["N", 0.9659, 0.161, 0.949], ["Al", 0.1614, 0.184, 0.5209], ["O", 0.8629, 0.5402, 0.8122], ["O", 0.658, 0.8701, 0.6418], ["O", 0.6397, 0.12, 0.461], ["Hf", 0.5133, 0.9598, 0.9256], ["O", 0.1715, 0.2858, 0.4758], ["Hf", 0.5643, 0.7223, 0.6141], ["Al", 0.2764, 0.1956, 0.5949], ["Al", 0.3874, 0.8421, 0.8141], ["O", 0.1334, 0.1196, 0.577], ["Al", 0.0231, 0.0532, 0.7817], ["O", 0.6086, 0.1228, 0.8314], ["N", 0.8022, 0.3478, 0.6416], ["O", 0.5263, 0.6866, 0.5453], ["Al", 0.401, 0.438, 0.6398], ["Hf", 0.6277, 0.4027, 0.732], ["N", 0.4899, 0.3936, 0.5901], ["Hf", 0.8554, 0.5352, 0.6248], ["Hf", 0.4815, 0.9854, 0.6424], ["O", 0.6251, 0.1098, 0.6317], ["O", 0.9434, 0.4682, 0.4809], ["O", 0.682, 0.5651, 0.9518], ["O", 0.7135, 0.7314, 0.8033], ["Hf", 0.1379, 0.321, 0.7553], ["O", 0.0336, 0.809, 0.5088], ["O", 0.1779, 0.5646, 0.547], ["O", 0.9732, 0.7122, 0.7673], ["Al", 0.1204, 0.8644, 0.8578], ["Al", 0.1408, 0.3982, 0.6545], ["O", 0.8277, 0.3457, 0.9708], ["O", 0.5823, 0.6332, 0.4577], ["Hf", 0.8814, 0.8165, 0.5402], ["Al", 0.499, 0.2092, 0.8636], ["Al", 0.2134, 0.1583, 0.8409], ["O", 0.1138, 0.2657, 0.8178], ["O", 0.3587, 0.5047, 0.872], ["Al", 0.8745, 0.706, 0.8138], ["O", 0.858, 0.4199, 0.5643], ["Al", 0.609, 0.751, 0.8501], ["Al", 0.7813, 0.1131, 0.8394], ["O", 0.2171, 0.7512, 0.7229], ["O", 0.0433, 0.2558, 0.6449], ["Hf", 0.9492, 0.2763, 0.5901], ["O", 0.1952, 0.1847, 0.8951], ["O", 0.8646, 0.9798, 0.49], ["N", 0.0725, 0.4766, 0.7812], ["O", 0.0467, 0.9469, 0.9043], ["Hf", 0.9091, 0.2487, 0.6907], ["O", 0.4406, 0.128, 0.9075], ["O", 0.1075, 0.9434, 0.7514], ["O", 0.2859, 0.804, 0.4802], ["O", 0.9611, 0.8064, 0.8479], ["O", 0.83, 0.2556, 0.8651], ["Hf", 0.2845, 0.6917, 0.6665], ["Al", 0.8877, 0.8803, 0.8949], ["O", 0.0492, 0.4884, 0.6182], ["Hf", 0.9303, 0.5309, 0.7418], ["O", 0.2088, 0.1097, 0.9691], ["Al", 0.8148, 0.405, 0.5111], ["Hf", 0.7314, 0.0902, 0.5207], ["O", 0.2318, 0.4143, 0.9499], ["Al", 0.6341, 0.6161, 0.5116], ["O", 0.3967, 0.6216, 0.9444], ["O", 0.8737, 0.0547, 0.8007], ["O", 0.4749, 0.8732, 0.5885], ["Hf", 0.3107, 0.2513, 0.9431], ["Hf", 0.6274, 0.2919, 0.6206], ["Hf", 0.1406, 0.9462, 0.6064], ["Al", 0.0964, 0.0852, 0.9273], ["O", 0.4078, 0.0801, 0.6958], ["O", 0.0432, 0.3997, 0.7039], ["O", 0.8983, 0.5921, 0.6827], ["O", 0.0756, 0.505, 0.8785], ["O", 0.4903, 0.87, 0.8633], ["Al", 0.0911, 0.6239, 0.5883], ["O", 0.0649, 0.311, 0.5416], ["Hf", 0.4824, 0.3298, 0.5314]]}, "structure_after_r2scan": {"lattice_angstrom": [[10.9, 0.0, 0.0], [0.0, 10.9, 0.0], [0.0, 0.0, 31.339]], "sites_fractional": [["Ga", 0.9879, 0.0074, 0.4493], ["Ga", 0.2983, 0.299, 0.4355], ["Ga", 0.0069, 0.5135, 0.4244], ["Ga", 0.2321, 0.7209, 0.431], ["Ga", 0.5217, 0.0127, 0.4397], ["Ga", 0.7438, 0.2331, 0.4333], ["Ga", 0.4929, 0.5027, 0.4373], ["Ga", 0.7203, 0.722, 0.4402], ["P", 0.1349, 0.3769, 0.3874], ["P", 0.3781, 0.1261, 0.3975], ["P", 0.1118, 0.8753, 0.3974], ["P", 0.3777, 0.6244, 0.3889], ["P", 0.627, 0.3768, 0.3941], ["P", 0.8875, 0.125, 0.3937], ["P", 0.6286, 0.874, 0.3954], ["P", 0.8634, 0.6314, 0.3914], ["Ga", 0.0052, 0.251, 0.3476], ["Ga", 0.2462, 0.9993, 0.352], ["Ga", 0.9981, 0.7545, 0.3486], ["Ga", 0.2525, 0.5038, 0.3453], ["Ga", 0.5013, 0.2486, 0.3497], ["Ga", 0.755, 0.9999, 0.35], ["Ga", 0.5027, 0.7535, 0.3484], ["Ga", 0.7472, 0.497, 0.3477], ["P", 0.125, 0.125, 0.3043], ["P", 0.375, 0.375, 0.3043], ["P", 0.125, 0.625, 0.3043], ["P", 0.375, 0.875, 0.3043], ["P", 0.625, 0.125, 0.3043], ["P", 0.875, 0.375, 0.3043], ["P", 0.625, 0.625, 0.3043], ["P", 0.875, 0.875, 0.3043], ["Ga", 0.0, 0.0, 0.2609], ["Ga", 0.25, 0.25, 0.2609], ["Ga", 0.0, 0.5, 0.2609], ["Ga", 0.25, 0.75, 0.2609], ["Ga", 0.5, 0.0, 0.2609], ["Ga", 0.75, 0.25, 0.2609], ["Ga", 0.5, 0.5, 0.2609], ["Ga", 0.75, 0.75, 0.2609], ["P", 0.125, 0.375, 0.2174], ["P", 0.375, 0.125, 0.2174], ["P", 0.125, 0.875, 0.2174], ["P", 0.375, 0.625, 0.2174], ["P", 0.625, 0.375, 0.2174], ["P", 0.875, 0.125, 0.2174], ["P", 0.625, 0.875, 0.2174], ["P", 0.875, 0.625, 0.2174], ["Ga", 0.0, 0.25, 0.1739], ["Ga", 0.25, 0.0, 0.1739], ["Ga", 0.0, 0.75, 0.1739], ["Ga", 0.25, 0.5, 0.1739], ["Ga", 0.5, 0.25, 0.1739], ["Ga", 0.75, 0.0, 0.1739], ["Ga", 0.5, 0.75, 0.1739], ["Ga", 0.75, 0.5, 0.1739], ["P", 0.125, 0.125, 0.1304], ["P", 0.375, 0.375, 0.1304], ["P", 0.125, 0.625, 0.1304], ["P", 0.375, 0.875, 0.1304], ["P", 0.625, 0.125, 0.1304], ["P", 0.875, 0.375, 0.1304], ["P", 0.625, 0.625, 0.1304], ["P", 0.875, 0.875, 0.1304], ["Ga", 0.0038, 0.9955, 0.0859], ["Ga", 0.2522, 0.2486, 0.085], ["Ga", 0.9969, 0.501, 0.0862], ["Ga", 0.2474, 0.7502, 0.0845], ["Ga", 0.5041, 0.9976, 0.0874], ["Ga", 0.7491, 0.2519, 0.0892], ["Ga", 0.496, 0.5018, 0.0851], ["Ga", 0.7497, 0.7504, 0.0853], ["P", 0.1104, 0.3683, 0.0415], ["P", 0.3929, 0.1322, 0.0427], ["P", 0.123, 0.8742, 0.0369], ["P", 0.3684, 0.6245, 0.0394], ["P", 0.6284, 0.3734, 0.0443], ["P", 0.8694, 0.1222, 0.0471], ["P", 0.611, 0.8601, 0.0429], ["P", 0.8772, 0.6246, 0.0384], ["Ga", 0.9652, 0.2579, 0.999], ["Ga", 0.2808, 0.99, 0.0025], ["Ga", 0.0061, 0.7358, 0.9888], ["Ga", 0.2164, 0.5127, 0.0001], ["Ga", 0.5506, 0.2319, 0.9937], ["Ga", 0.7164, 0.0163, 0.0104], ["Ga", 0.4538, 0.7558, 0.9828], ["Ga", 0.757, 0.4835, 0.9981], ["Hf", 0.2214, 0.5903, 0.9062], ["O", 0.9579, 0.9158, 0.5942], ["O", 0.1998, 0.7564, 0.8874], ["O", 0.1238, 0.0448, 0.4881], ["O", 0.6658, 0.4527, 0.5111], ["Hf", 0.1392, 0.4536, 0.501], ["O", 0.5473, 0.3643, 0.8678], ["O", 0.284, 0.3069, 0.7311], ["Al", 0.4134, 0.2429, 0.7084], ["O", 0.1258, 0.6288, 0.9676], ["Al", 0.6159, 0.6395, 0.7754], ["O", 0.805, 0.0353, 0.8887], ["Al", 0.7342, 0.7233, 0.9346], ["O", 0.4064, 0.973, 0.7769], ["O", 0.2652, 0.51, 0.6662], ["O", 0.3785, 0.1816, 0.8265], ["O", 0.2245, 0.8067, 0.8084], ["O", 0.1348, 0.0296, 0.8269], ["O", 0.1595, 0.9746, 0.666], ["N", 0.394, 0.4031, 0.4725], ["Al", 0.168, 0.8924, 0.5025], ["Hf", 0.5174, 0.5004, 0.9229], ["Al", 0.4928, 0.494, 0.8382], ["Hf", 0.8062, 0.1989, 0.9267], ["O", 0.77, 0.7138, 0.4993], ["O", 0.9515, 0.6699, 0.5735], ["O", 0.8857, 0.7879, 0.9465], ["O", 0.5123, 0.955, 0.4958], ["O", 0.3344, 0.0558, 0.6114], ["O", 0.2767, 0.3188, 0.6294], ["O", 0.4935, 0.7265, 0.7964], ["N", 0.6502, 0.1017, 0.9634], ["O", 0.1765, 0.7419, 0.6173], ["N", 0.4792, 0.3429, 0.9556], ["N", 0.3944, 0.8477, 0.6773], ["Hf", 0.4177, 0.8373, 0.5282], ["N", 0.3883, 0.9102, 0.965], ["O", 0.5412, 0.4883, 0.7847], ["Al", 0.1126, 0.7819, 0.7645], ["O", 0.796, 0.3475, 0.7268], ["Hf", 0.7859, 0.9906, 0.6187], ["O", 0.8598, 0.0829, 0.6664], ["O", 0.2468, 0.8972, 0.551], ["O", 0.5274, 0.2255, 0.7522], ["O", 0.4548, 0.6128, 0.6394], ["O", 0.6084, 0.2069, 0.5498], ["Al", 0.4856, 0.1101, 0.7897], ["O", 0.6019, 0.8047, 0.9498], ["N", 0.5194, 0.3518, 0.6774], ["O", 0.8115, 0.2482, 0.489], ["O", 0.8346, 0.1349, 0.5727], ["Hf", 0.9672, 0.4198, 0.8424], ["O", 0.3217, 0.2254, 0.5412], ["O", 0.5805, 0.6058, 0.8673], ["O", 0.7328, 0.9272, 0.5563], ["O", 0.1423, 0.5883, 0.4527], ["O", 0.7439, 0.7959, 0.8839], ["Hf", 0.2743, 0.9481, 0.7138], ["O", 0.7045, 0.5648, 0.7362], ["O", 0.7104, 0.6223, 0.5847], ["O", 0.0233, 0.1797, 0.7402], ["N", 0.9678, 0.1629, 0.9491], ["Al", 0.164, 0.1833, 0.5197], ["O", 0.8657, 0.5648, 0.8454], ["O", 0.6597, 0.8611, 0.639], ["O", 0.6379, 0.1226, 0.4594], ["Hf", 0.5175, 0.9619, 0.9247], ["O", 0.1744, 0.2796, 0.4741], ["Hf", 0.5717, 0.7208, 0.608], ["Al", 0.2729, 0.1932, 0.5948], ["Al", 0.3897, 0.8419, 0.8119], ["O", 0.1289, 0.1191, 0.5756], ["Al", 0.024, 0.055, 0.7806], ["O", 0.6128, 0.1279, 0.83], ["N", 0.8074, 0.3433, 0.6341], ["O", 0.5186, 0.6864, 0.5422], ["Al", 0.4048, 0.4409, 0.639], ["Hf", 0.6206, 0.3876, 0.733], ["N", 0.4937, 0.3941, 0.5898], ["Hf", 0.8595, 0.5347, 0.6134], ["Hf", 0.4753, 0.9839, 0.642], ["O", 0.6227, 0.1035, 0.6313], ["O", 0.9533, 0.4617, 0.4789], ["O", 0.6855, 0.5699, 0.9506], ["O", 0.7221, 0.7311, 0.8042], ["Hf", 0.1182, 0.3302, 0.7565], ["O", 0.0348, 0.8113, 0.5033], ["O", 0.1923, 0.5633, 0.5455], ["O", 0.9686, 0.6987, 0.7678], ["Al", 0.1245, 0.8696, 0.8561], ["Al", 0.1415, 0.4001, 0.6529], ["O", 0.8291, 0.3486, 0.9711], ["O", 0.5877, 0.63, 0.4608], ["Hf", 0.8871, 0.8175, 0.5376], ["Al", 0.5036, 0.2125, 0.863], ["Al", 0.2168, 0.1648, 0.8395], ["O", 0.1235, 0.2751, 0.8171], ["O", 0.365, 0.5076, 0.8729], ["Al", 0.881, 0.7036, 0.8182], ["O", 0.8701, 0.4155, 0.5593], ["Al", 0.6147, 0.7577, 0.8492], ["Al", 0.7838, 0.1204, 0.8389], ["O", 0.209, 0.7474, 0.7207], ["O", 0.0474, 0.2565, 0.6422], ["Hf", 0.9533, 0.268, 0.5869], ["O", 0.1999, 0.1869, 0.8943], ["O", 0.8636, 0.9789, 0.489], ["N", 0.9954, 0.4537, 0.7806], ["O", 0.0517, 0.9526, 0.9033], ["Hf", 0.9116, 0.2439, 0.6868], ["O", 0.4467, 0.1314, 0.9073], ["O", 0.0974, 0.9385, 0.7506], ["O", 0.2913, 0.8111, 0.4776], ["O", 0.9653, 0.8195, 0.8461], ["O", 0.8331, 0.2647, 0.8649], ["Hf", 0.2893, 0.695, 0.6661], ["Al", 0.8924, 0.8882, 0.8938], ["O", 0.0534, 0.4912, 0.6156], ["Hf", 0.899, 0.5327, 0.7309], ["O", 0.2117, 0.1155, 0.9688], ["Al", 0.8218, 0.4008, 0.5072], ["Hf", 0.7272, 0.0841, 0.5187], ["O", 0.236, 0.4169, 0.9503], ["Al", 0.646, 0.613, 0.5172], ["O", 0.4021, 0.6251, 0.9452], ["O", 0.8762, 0.0656, 0.7999], ["O", 0.4693, 0.8683, 0.5888], ["Hf", 0.3134, 0.2549, 0.9419], ["Hf", 0.6305, 0.2854, 0.6184], ["Hf", 0.1436, 0.9442, 0.6058], ["Al", 0.0999, 0.0904, 0.9267], ["O", 0.3936, 0.0882, 0.694], ["O", 0.0372, 0.4095, 0.7004], ["O", 0.8815, 0.5975, 0.6714], ["O", 0.0964, 0.4945, 0.8764], ["O", 0.4921, 0.8726, 0.8615], ["Al", 0.1034, 0.623, 0.5863], ["O", 0.076, 0.3146, 0.5409], ["Hf", 0.484, 0.3295, 0.5314]]}, "definitions": "The barrier for holes is the channel's valence edge less the insulator's, and that for electrons is the insulator's conduction edge less the channel's. By our own rule, the glass's valence edge passes over one filled level for every 20 anions, which in oxides usually puts it 0.2 to 0.7 eV under the highest, and with nitrogen can put it further. Its conduction edge passes over up to as many empty levels that are spread over fewer than ten atoms.", "run_times": ["r²SCAN and HSE06 on the channel's crystal in our DFT code (8 atoms): 15 s on 16 vCPUs (AMD EPYC).", "melt, quench and vibrations of the glass with PET-MAD, 6 runs (112 atoms): 1,191 to 1,265 s each on 4 vCPUs (Intel Xeon).", "r²SCAN relaxation of the glass in our DFT code, 6 runs (112 atoms): 150 to 450 s each on 16 vCPUs (AMD EPYC).", "levels of the glass in our DFT code, once with HSE06 and twice with dielectric-dependent PBE0, 6 runs (112 atoms): 351 to 1,227 s each on 16 vCPUs (AMD EPYC, Intel Xeon).", "melt and quench of the insulator on the channel with PET-MAD, 10 runs (227 atoms): 668 to 1,456 s each on 16 vCPUs (AMD EPYC, Intel Xeon).", "r²SCAN relaxation of the stack in our DFT code, 10 runs (227 atoms): 194 to 784 s each on 16 vCPUs (AMD EPYC, Intel Xeon)."]}